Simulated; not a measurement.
{"material": "amorphous Si₈₀Mg₂₀ oxynitride with 80% N", "family": "silicate glasses and oxynitrides", "design": {"base": "Si", "second": "Mg", "second_percent": 20, "third": null, "third_percent": 0, "fourth": null, "fourth_percent": 0, "nitrogen": 80}, "nominal_atomic_percent": {"Mg": 8.75, "N": 45.0, "O": 11.25, "Si": 35.0}, "method": "One cell of this glass, which learned potentials quenched from the melt and DFT then relaxed. One cell's values scatter about the glass's. Springs kept the hot anions from pairing. So fast a quench leaves more disorder than a real glass has, and the composition may really crystallise or unmix. VASP then calculated the cells in r²SCAN+rVV10 at one k-point, without spin. A cell counts as relaxed if no force is over 0.15 eV/Å. A learned potential proposes how the ions follow a strain or a field, and directions in which it slides are pinned. That can leave one cell's modulus a fifth too high. The moduli are Voigt's averages, an upper bound. Neighbours are counted within 1.32 times the cation's usual distance to its three nearest anions, and their means are over the cations. The mean bond length averages each kind of bond's median. The formation energy is from the elements' crystals and molecules, whose runs had their own cutoff and k-meshes, with no correction. The electrons' responses are plain r²SCAN's. The spectrum is of independent electrons on a finer mesh, with the empty bands raised by HSE06's shift. Tauc's line is fitted where α is 30,000 to 200,000 per cm, and no gap is given where it ends well below the cells' lowest transitions. The index is at 633 nm, from ε∞ in a finite field, with that spectrum's dispersion.", "check_against_measurements": {"summary": "Against measurements on dense films and bulk glasses of oxides and oxynitrides, this method's mean error, and its root-mean-square error in a change, were: density 1% low and 5% (45 cases); Young's modulus 18% low and 21% (29 cases); index 1% high and 3% (34 cases); dielectric constant κ 3% low and 37% (76 cases); Tauc gap 13% low and 23% (31 cases, and 1 with no value). Over amorphous materials of all sorts, they were 1% high and 2% for 50 bond lengths, and 1% high and 13% for 53 coordination numbers. No formation energy or thermal conductivity was compared.", "properties": {"density": {"bar": "met", "least_change_taken_as_resolved": "12%"}, "Young's modulus": {"bar": "missed, with an error in a change of 21% (23% among films), against a bar of 11% and 64% for predicting no change", "least_change_taken_as_resolved": "26%"}, "refractive index": {"bar": "missed, with an error in a change of 4.1% among films, against a bar of 3.5% and 19% for predicting no change", "least_change_taken_as_resolved": "7%"}, "dielectric constant κ": {"bar": "missed, with an error in a change of 37% (45% among films), against a bar of 15% and 90% for predicting no change", "least_change_taken_as_resolved": "45%"}, "Tauc gap": {"bar": "missed, with an error in a change of 23%, against a bar of 9% and 39% for predicting no change", "least_change_taken_as_resolved": "26%"}, "mean bond length": {"bar": "missed, with an error in a change of 2.7% among films, against a bar of 2% and 22% for predicting no change", "least_change_taken_as_resolved": "4%"}, "mean coordination number": {"bar": "missed, with an error in a change of 13% (15% among films), against a bar of 10% and 69% for predicting no change", "least_change_taken_as_resolved": "17%"}}}, "atoms_in_the_cell": {"Mg": 9, "N": 46, "O": 12, "Si": 36}, "density_g_per_cm3": 2.943, "youngs_modulus_gpa": 188.393, "mean_coordination": 4.178, "mean_bond_length_angstrom": 1.821, "formation_energy_ev_per_atom": -1.464, "bulk_modulus_gpa": 104.388, "shear_modulus_gpa": 78.549, "failures": [], "structure_from_the_learned_potential": {"cubic_cell_side_angstrom": 10.533, "positions_angstrom": {"Mg": [[9.019, 1.721, 2.524], [6.847, 9.289, 0.928], [2.683, 9.229, 2.112], [6.543, 5.585, 6.413], [2.321, 2.418, 9.322], [9.906, 10.445, 5.145], [8.634, 7.275, 1.726], [3.645, 5.079, 6.394], [5.744, 7.847, 4.824]], "N": [[2.458, 10.293, 3.941], [2.461, 0.243, 6.692], [1.823, 6.117, 7.128], [0.293, 4.634, 5.601], [4.919, 5.868, 2.166], [0.095, 0.505, 2.779], [8.703, 9.374, 1.725], [8.824, 3.293, 3.936], [6.404, 2.443, 5.21], [1.303, 6.272, 9.858], [4.778, 3.105, 3.049], [1.129, 2.045, 4.851], [9.988, 7.35, 6.387], [2.915, 4.103, 1.063], [4.068, 8.319, 3.54], [0.625, 3.248, 10.527], [4.077, 2.167, 5.753], [7.429, 4.984, 1.773], [4.42, 0.259, 8.898], [6.578, 8.849, 3.12], [2.217, 2.035, 2.201], [6.836, 3.541, 9.901], [8.058, 0.669, 3.904], [6.462, 5.054, 4.387], [6.569, 0.466, 10.152], [0.57, 8.604, 8.592], [5.385, 3.934, 7.504], [10.469, 6.532, 1.662], [1.036, 8.928, 0.817], [3.16, 8.378, 8.359], [0.557, 4.188, 2.909], [6.042, 8.658, 8.32], [2.752, 6.857, 1.555], [2.121, 3.198, 7.357], [6.966, 7.329, 0.279], [8.849, 1.861, 8.856], [10.195, 0.325, 0.027], [6.646, 1.107, 7.507], [8.574, 2.441, 0.733], [4.602, 9.858, 1.265], [4.996, 5.432, 10.257], [3.67, 5.526, 4.312], [9.185, 10.061, 7.13], [9.177, 8.784, 4.315], [9.011, 6.078, 3.854], [1.957, 0.419, 9.387]], "O": [[4.839, 6.678, 6.757], [4.321, 1.989, 0.442], [8.592, 7.879, 8.726], [6.831, 5.922, 8.451], [7.358, 7.245, 5.774], [8.9, 1.941, 6.161], [5.058, 0.481, 3.687], [1.923, 8.337, 5.786], [9.168, 5.052, 10.336], [1.108, 6.722, 4.131], [10.46, 4.516, 8.28], [4.439, 9.14, 6.086]], "Si": [[8.825, 7.378, 5.093], [7.096, 7.447, 9.08], [3.628, 6.775, 3.141], [5.594, 2.411, 6.714], [1.023, 6.965, 5.768], [4.599, 8.121, 7.431], [0.119, 3.472, 4.467], [4.803, 0.471, 0.059], [5.018, 4.77, 3.589], [0.161, 4.898, 9.808], [8.095, 9.594, 3.355], [8.473, 0.994, 7.427], [1.531, 1.048, 3.459], [7.47, 1.94, 9.893], [5.081, 9.572, 2.904], [7.962, 2.041, 4.816], [5.032, 1.953, 4.323], [9.658, 8.532, 7.643], [7.9, 4.806, 3.556], [1.755, 7.311, 8.445], [5.88, 4.615, 8.978], [9.912, 1.942, 10.218], [6.176, 6.005, 0.988], [6.025, 10.402, 8.512], [10.248, 9.986, 1.52], [0.815, 9.839, 9.812], [3.707, 5.567, 0.862], [1.398, 3.457, 1.622], [2.386, 1.94, 6.191], [3.717, 2.73, 1.778], [2.926, 10.195, 8.264], [8.062, 4.082, 0.483], [0.081, 5.869, 3.172], [1.195, 7.171, 0.845], [1.002, 4.487, 7.07], [2.858, 9.611, 5.429]]}}, "structure_relaxed_by_dft": {"cubic_cell_side_angstrom": 10.525, "positions_angstrom": {"Mg": [[9.004, 1.738, 2.519], [6.822, 9.278, 0.935], [2.688, 9.214, 2.096], [6.546, 5.604, 6.419], [2.303, 2.411, 9.319], [9.89, 10.465, 5.152], [8.618, 7.264, 1.706], [3.652, 5.103, 6.39], [5.735, 7.842, 4.833]], "N": [[2.445, 10.281, 3.927], [2.444, 0.222, 6.674], [1.841, 6.096, 7.132], [0.326, 4.648, 5.592], [4.91, 5.871, 2.178], [0.079, 0.527, 2.77], [8.691, 9.356, 1.718], [8.816, 3.302, 3.948], [6.395, 2.436, 5.218], [1.311, 6.267, 9.852], [4.787, 3.106, 3.046], [1.122, 2.042, 4.852], [10.003, 7.348, 6.374], [2.911, 4.098, 1.067], [4.048, 8.317, 3.568], [0.618, 3.25, 10.509], [4.062, 2.156, 5.744], [7.422, 4.992, 1.778], [4.427, 0.26, 8.874], [6.566, 8.836, 3.118], [2.217, 2.036, 2.202], [6.82, 3.545, 9.891], [8.026, 0.679, 3.872], [6.456, 5.06, 4.397], [6.565, 0.46, 10.15], [0.591, 8.595, 8.587], [5.353, 3.935, 7.501], [10.449, 6.514, 1.644], [1.028, 8.92, 0.824], [3.173, 8.37, 8.353], [0.548, 4.181, 2.906], [6.055, 8.648, 8.311], [2.742, 6.854, 1.565], [2.099, 3.162, 7.369], [6.959, 7.322, 0.277], [8.844, 1.865, 8.841], [10.191, 0.333, 0.024], [6.654, 1.114, 7.506], [8.562, 2.446, 0.728], [4.594, 9.835, 1.259], [4.98, 5.436, 10.252], [3.668, 5.517, 4.326], [9.184, 10.041, 7.132], [9.167, 8.801, 4.322], [9.004, 6.086, 3.855], [1.975, 0.414, 9.391]], "O": [[4.847, 6.684, 6.74], [4.334, 1.982, 0.451], [8.606, 7.855, 8.725], [6.817, 5.918, 8.444], [7.358, 7.26, 5.774], [8.913, 1.897, 6.131], [5.051, 0.492, 3.66], [1.968, 8.285, 5.774], [9.15, 5.051, 10.315], [1.121, 6.711, 4.106], [10.446, 4.528, 8.264], [4.456, 9.147, 6.088]], "Si": [[8.829, 7.39, 5.094], [7.102, 7.443, 9.075], [3.603, 6.772, 3.161], [5.572, 2.406, 6.715], [1.038, 6.925, 5.757], [4.61, 8.124, 7.427], [0.122, 3.472, 4.468], [4.791, 0.46, 0.051], [5.014, 4.767, 3.598], [0.158, 4.902, 9.797], [8.081, 9.589, 3.347], [8.475, 0.984, 7.424], [1.522, 1.045, 3.452], [7.452, 1.944, 9.874], [5.068, 9.559, 2.909], [7.949, 2.037, 4.803], [5.028, 1.95, 4.322], [9.672, 8.513, 7.642], [7.891, 4.812, 3.561], [1.774, 7.303, 8.44], [5.856, 4.615, 8.974], [9.897, 1.946, 10.204], [6.162, 6.008, 0.992], [6.035, 10.392, 8.506], [10.231, 9.985, 1.517], [0.818, 9.834, 9.807], [3.696, 5.566, 0.87], [1.389, 3.449, 1.616], [2.372, 1.921, 6.187], [3.717, 2.727, 1.779], [2.926, 10.185, 8.247], [8.049, 4.084, 0.482], [0.074, 5.867, 3.158], [1.188, 7.164, 0.846], [1.013, 4.474, 7.072], [2.862, 9.583, 5.406]]}}, "run_times": ["melt and quench on the learned potential PET-MAD-S 1.6 (with VASP's single points, to correct its pressure), 6 runs (98 to 103 atoms): 8,629 to 11,036 s each on 4 vCPUs (AMD EPYC).", "r²SCAN+rVV10 relaxation in VASP, 6 runs (98 to 103 atoms): 197 to 408 s each on 16 vCPUs (AMD EPYC, Intel Xeon).", "r²SCAN response to a field in VASP, 4 runs (98 to 103 atoms): 571 to 985 s each on 16 vCPUs (AMD EPYC).", "r²SCAN+rVV10 force constants in VASP, 4 runs (98 to 103 atoms): 360 to 724 s each on 16 vCPUs (AMD EPYC, Intel Xeon).", "r²SCAN+rVV10 elastic constants in VASP, 6 runs (98 to 103 atoms): 532 to 860 s each on 16 vCPUs (AMD EPYC, Intel Xeon).", "HSE06 levels in VASP, 4 runs (98 to 103 atoms): 72 to 166 s each on 16 vCPUs (AMD EPYC, Intel Xeon).", "r²SCAN optical spectrum in VASP, 4 runs (98 to 103 atoms): 332 to 586 s each on 16 vCPUs (AMD EPYC, Intel Xeon)."]}